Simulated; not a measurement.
{"material": "Ti₃Pt on 3C-SiC(110)", "family": "contacts to silicon carbide", "design": {"semiconductor": "3C-SiC", "face": "(110)", "contact": "Ti3Pt"}, "name": "Ti₃Pt on 3C-SiC(110)", "semiconductor": "3C-SiC", "semiconductor_face": "(110)", "contact": "Ti3Pt", "contact_structure": "relaxed from COD 1523943", "contact_space_group": "Pm-3n", "spin": "none, so any magnetic order is left out", "terminating_element": null, "segregated_element": null, "method": "Periodic cells of alternating semiconductor and contact, each with two interfaces and its own orientation of the contact, which takes the strain. The learned potential PET-MAD chose each cell's endings and arrangement. Our DFT code then relaxed all but the semiconductor's middle in r²SCAN (PAW, 480 eV). A barrier joins r²SCAN's Fermi level to the bulk's HSE06 band edges through the electrostatic potential in that middle, with spin–orbit coupling in the valence edge. It and the interface energy are means of the cell's two interfaces. The interface energy is against the bulk semiconductor and the strained contact, whose strain energy is the learned potential's, at the chemical potentials given, which are in the middle of any range that is left free, and against the pure element for any added atoms. That with no reservoir has each cell at the potentials that favour it least, of those that the two crystals allow. A relaxation has settled once its forces are under 0.12 eV/Å and the next step promises under 0.03 eV, or once they are under 0.35 eV/Å and two steps have gained under 0.03 eV.", "check_against_measurements": {"summary": "This method failed its comparison with measurements on such contacts. Against 8 published barriers of cleanly laid or reacted contacts on bare 6H-SiC, it was 0.39 eV off (root mean square), and 0.18 eV too high on average. Seven more, on oxygen-covered 3C-SiC, were 0.71 eV too low. Over all 15, the difference between two contacts was 0.51 eV off, which is worse than the 0.41 eV of predicting none, and had the right sign in only 12 of 23 pairs that differ by 0.2 eV or more. Most compounds, and interface energies, are unchecked. The calculated gaps are 0.11 to 0.14 eV under the measured ones in Hara's thesis (Kyoto University). So these values are this method's, and aren't known to be a real contact's.", "properties": {}}, "notes": ["with one cell, the barrier is that of the arrangement found, and another search could give a different one", "every interface is clean and at 0 K; the search lets the outer 3 to 4 Å of each crystal mix, which for a reactive metal can take up most or all of the contact, as that may be only 11 Å thick", "the search is short and can miss the lowest arrangement, and the barriers have no image lowering or band bending", "the k-mesh is shifted to leave out the zone's centre, so states at a band's very edge aren't sampled; a negative barrier means that the Fermi level lies in the band, and its size is rough", "VASP supplied the band edges' small steps from the k-mesh to the true extrema, and the spin–orbit shift"], "caution": "Some of these results are doubtful; see the notes after them.", "electron_barrier_eV": -0.0, "hole_barrier_eV": 2.22, "hse06_band_gap_eV": 2.22, "interface_energy_J_per_m2": 0.99, "interface_energy_with_no_reservoir_J_per_m2": 1.61, "values_are": "means over the cells", "cells_without_a_result": 0, "barrier_standard_error_eV": 0.35, "barrier_standard_error_is": "from the difference between a cell's two interfaces", "chemical_potentials_against_the_elements_eV": {"Si": -0.36, "C": -0.36, "Ti": -0.47, "Pt": -1.4}, "cells": [{"contact_face": "(110)", "contact_strains_percent": [6.2, 6.2], "area_angstrom2": 40.2, "formula": "C39Pt6Si38Ti24", "electron_barrier_eV": -0.0, "hole_barrier_eV": 2.22, "interface_energy_J_per_m2": 0.99, "rough_electron_barriers_at_the_semiconductors_upper_and_lower_faces_from_the_field_in_its_middle_eV": [-0.35, 0.35], "k_mesh": [6, 4, 1], "largest_force_eV_per_angstrom": 0.053, "relaxation_settled": true, "thickest_mixed_layer_angstrom": 0.0, "contact_atoms": 30, "contact_atoms_over_3.6_angstrom_from_the_semiconductors": 16, "structure_from_the_learned_potential": {"lattice_angstrom": [[3.079, 4.354, 0.0], [-6.157, 4.354, 0.0], [-1.529, -0.174, 31.873]], "species": ["Pt", "Pt", "Ti", "Ti", "Ti", "Ti", "Ti", "Ti", "C", "C", "C", "Si", "Si", "Si", "C", "Si", "C", "C", "Si", "Si", "C", "C", "Si", "C", "Si", "Si", "C", "Si", "C", "Si", "C", "Si", "C", "Si", "C", "Si", "C", "Si", "C", "Si", "C", "Si", "C", "Si", "C", "Si", "C", "Si", "C", "Si", "C", "Si", "C", "Si", "C", "Si", "C", "Si", "C", "Si", "C", "Si", "C", "Si", "C", "Si", "C", "Si", "C", "Si", "C", "Si", "C", "Si", "C", "Si", "Si", "C", "C", "Si", "C", "Si", "C", "Si", "C", "Ti", "Ti", "Ti", "Ti", "Ti", "Ti", "Pt", "Pt", "Ti", "Ti", "Ti", "Ti", "Ti", "Ti", "Pt", "Pt", "Ti", "Ti", "Ti", "Ti", "Ti", "Ti"], "cartesian_positions_angstrom": [[-3.806, 6.743, -13.312], [-2.359, 2.449, -13.248], [-4.662, 4.253, -12.201], [-1.435, 4.966, -12.186], [1.506, 4.581, -11.966], [-0.008, 2.357, -11.564], [-3.146, 6.495, -10.777], [-2.981, 2.825, -10.527], [-4.788, 5.611, -10.152], [-1.38, 5.679, -10.109], [-1.542, 1.238, -10.009], [-0.038, 4.429, -9.96], [-0.015, 0.132, -9.939], [1.5, 2.174, -8.497], [-3.097, 7.596, -8.494], [-1.524, 6.542, -8.44], [-3.063, 3.228, -8.449], [0.006, 3.305, -8.43], [-1.515, 2.213, -8.395], [-3.08, 4.338, -6.976], [-4.625, 5.43, -6.964], [-1.549, 5.432, -6.93], [-0.003, -0.015, -6.927], [-1.522, 1.08, -6.904], [0.006, 4.376, -6.896], [-1.538, 6.529, -5.385], [-3.082, 3.272, -5.398], [-4.62, 6.521, -5.395], [-3.079, 7.61, -5.396], [-1.539, 2.185, -5.372], [0.003, 3.265, -5.385], [-3.079, 4.354, -3.848], [-1.539, 5.442, -3.848], [-6.157, 4.354, -3.848], [-4.618, 5.442, -3.848], [0.0, 4.354, -3.848], [-1.539, 1.088, -3.848], [-1.539, 6.531, -2.309], [-3.079, 3.265, -2.309], [-4.618, 6.531, -2.309], [-3.079, 7.619, -2.309], [-1.539, 2.177, -2.309], [0.0, 3.265, -2.309], [-3.079, 4.354, -0.77], [-1.539, 5.442, -0.77], [-6.157, 4.354, -0.77], [-4.618, 5.442, -0.77], [0.0, 4.354, -0.77], [-1.539, 1.088, -0.77], [-1.539, 6.531, 0.77], [-3.079, 3.265, 0.77], [-4.618, 6.531, 0.77], [-3.079, 7.619, 0.77], [-1.539, 2.177, 0.77], [0.0, 3.265, 0.77], [-3.079, 4.354, 2.309], [-1.539, 5.442, 2.309], [-6.157, 4.354, 2.309], [-4.618, 5.442, 2.309], [0.0, 4.354, 2.309], [-1.539, 1.088, 2.309], [-1.539, 6.531, 3.848], [-3.079, 3.265, 3.848], [-4.618, 6.531, 3.848], [-3.079, 7.619, 3.848], [-1.539, 2.177, 3.848], [0.0, 3.265, 3.848], [-3.076, 4.35, 5.386], [-1.534, 5.438, 5.409], [-6.16, 4.354, 5.366], [-4.62, 5.43, 5.394], [0.001, 4.349, 5.384], [-1.542, 1.082, 5.389], [-1.538, 2.168, 6.906], [-3.088, 7.603, 6.882], [-1.556, 6.551, 6.929], [-4.603, 6.511, 6.924], [0.001, 3.232, 6.95], [-3.072, 3.248, 6.964], [-3.05, 4.469, 8.428], [-1.534, 1.095, 8.441], [-0.019, 4.386, 8.449], [-4.606, 5.471, 8.486], [-3.143, 8.551, 8.491], [-1.554, 5.538, 8.515], [0.032, 2.221, 9.416], [-3.093, 2.273, 9.469], [-3.043, 6.588, 10.202], [-4.623, 4.42, 10.489], [-1.481, 4.154, 10.691], [1.518, 4.698, 10.707], [0.758, 2.235, 11.911], [-0.736, 6.618, 11.924], [-2.972, 4.964, 12.795], [-3.157, 8.212, 12.815], [0.016, 4.419, 13.497], [-1.526, 2.246, 13.373], [-1.492, 7.114, 14.4], [-4.638, 6.06, 14.389], [2.322, 4.414, 15.231], [-2.294, 4.413, 15.229], [0.048, 2.756, 16.087], [-0.025, 6.066, 16.123], [-3.063, 6.594, 17.066], [-4.593, 4.413, 16.999], [1.665, 4.966, 17.675], [-1.618, 3.846, 17.636]]}, "structure_relaxed_in_r2scan": {"lattice_angstrom": [[3.079, 4.354, 0.0], [-6.157, 4.354, 0.0], [-1.523, -0.238, 31.809]], "species": ["Pt", "Pt", "Ti", "Ti", "Ti", "Ti", "Ti", "Ti", "C", "C", "C", "Si", "Si", "Si", "C", "Si", "C", "C", "Si", "Si", "C", "C", "Si", "C", "Si", "Si", "C", "Si", "C", "Si", "C", "Si", "C", "Si", "C", "Si", "C", "Si", "C", "Si", "C", "Si", "C", "Si", "C", "Si", "C", "Si", "C", "Si", "C", "Si", "C", "Si", "C", "Si", "C", "Si", "C", "Si", "C", "Si", "C", "Si", "C", "Si", "C", "Si", "C", "Si", "C", "Si", "C", "Si", "C", "Si", "Si", "C", "C", "Si", "C", "Si", "C", "Si", "C", "Ti", "Ti", "Ti", "Ti", "Ti", "Ti", "Pt", "Pt", "Ti", "Ti", "Ti", "Ti", "Ti", "Ti", "Pt", "Pt", "Ti", "Ti", "Ti", "Ti", "Ti", "Ti"], "cartesian_positions_angstrom": [[-3.786, 6.813, -13.289], [-2.347, 2.508, -13.235], [-4.644, 4.309, -12.163], [-1.489, 4.984, -12.195], [1.53, 4.6, -11.97], [-0.013, 2.384, -11.592], [-3.154, 6.484, -10.769], [-2.993, 2.854, -10.542], [-4.78, 5.584, -10.137], [-1.376, 5.671, -10.103], [-1.53, 1.246, -10.005], [-0.03, 4.419, -9.97], [-0.02, 0.122, -9.943], [1.494, 2.173, -8.498], [-3.099, 7.596, -8.491], [-1.519, 6.543, -8.444], [-3.064, 3.227, -8.434], [0.006, 3.308, -8.423], [-1.517, 2.218, -8.398], [-3.08, 4.343, -6.974], [-4.627, 5.43, -6.96], [-1.55, 5.436, -6.928], [-0.005, -0.014, -6.929], [-1.52, 1.084, -6.901], [0.006, 4.378, -6.9], [-1.538, 6.532, -5.39], [-3.082, 3.273, -5.392], [-4.62, 6.524, -5.401], [-3.079, 7.611, -5.392], [-1.539, 2.187, -5.377], [0.003, 3.269, -5.379], [-3.079, 4.354, -3.848], [-1.539, 5.442, -3.848], [-6.157, 4.354, -3.848], [-4.618, 5.442, -3.848], [0.0, 4.354, -3.848], [-1.539, 1.088, -3.848], [-1.539, 6.531, -2.309], [-3.079, 3.265, -2.309], [-4.618, 6.531, -2.309], [-3.079, 7.619, -2.309], [-1.539, 2.177, -2.309], [0.0, 3.265, -2.309], [-3.079, 4.354, -0.77], [-1.539, 5.442, -0.77], [-6.157, 4.354, -0.77], [-4.618, 5.442, -0.77], [0.0, 4.354, -0.77], [-1.539, 1.088, -0.77], [-1.539, 6.531, 0.77], [-3.079, 3.265, 0.77], [-4.618, 6.531, 0.77], [-3.079, 7.619, 0.77], [-1.539, 2.177, 0.77], [0.0, 3.265, 0.77], [-3.079, 4.354, 2.309], [-1.539, 5.442, 2.309], [-6.157, 4.354, 2.309], [-4.618, 5.442, 2.309], [0.0, 4.354, 2.309], [-1.539, 1.088, 2.309], [-1.539, 6.531, 3.848], [-3.079, 3.265, 3.848], [-4.618, 6.531, 3.848], [-3.079, 7.619, 3.848], [-1.539, 2.177, 3.848], [0.0, 3.265, 3.848], [-3.076, 4.354, 5.389], [-1.535, 5.441, 5.399], [-6.16, 4.358, 5.376], [-4.619, 5.436, 5.39], [0.001, 4.352, 5.392], [-1.542, 1.087, 5.391], [-1.538, 2.168, 6.928], [-3.089, 7.614, 6.884], [-1.557, 6.558, 6.924], [-4.601, 6.514, 6.932], [0.002, 3.239, 6.94], [-3.071, 3.258, 6.945], [-3.037, 4.452, 8.438], [-1.546, 1.082, 8.453], [-0.043, 4.366, 8.465], [-4.582, 5.484, 8.493], [-3.155, 8.521, 8.527], [-1.559, 5.53, 8.478], [0.055, 2.189, 9.435], [-3.131, 2.254, 9.459], [-3.059, 6.564, 10.213], [-4.602, 4.404, 10.473], [-1.486, 4.15, 10.688], [1.5, 4.714, 10.708], [0.792, 2.236, 11.894], [-0.763, 6.616, 11.907], [-2.967, 4.977, 12.776], [-3.156, 8.21, 12.77], [0.006, 4.422, 13.53], [-1.521, 2.239, 13.322], [-1.507, 7.109, 14.387], [-4.631, 6.085, 14.379], [2.323, 4.424, 15.206], [-2.288, 4.42, 15.199], [0.035, 2.747, 16.044], [-0.002, 6.106, 16.086], [-3.044, 6.59, 17.041], [-4.594, 4.418, 16.913], [1.684, 4.982, 17.632], [-1.608, 3.855, 17.606]]}}], "notes_on_the_results": {"notes": ["at electron barriers under 0.02 eV the Fermi level is inside r²SCAN's own conduction band, whose electrons may hold the barrier up", "the search could add or remove atoms at the chemical potentials given, as if from a reservoir, and the interface energy includes what that gained; had the two crystals been their only source, with pure elements left over, the same cells would give 1.61 J/m², or less if those elements reacted in turn"]}, "run_times": ["structure search with the learned potential PET-MAD (107 atoms): 883 s on 16 vCPUs (AMD EPYC).", "r²SCAN relaxation in our DFT code (107 atoms): 147 s on 16 vCPUs (Intel Xeon).", "r²SCAN single point in our DFT code (107 atoms): 306 s on 16 vCPUs (Intel Xeon)."]}